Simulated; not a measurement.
{"formula": "Ti6Rh5Pt", "space_group": "Immm", "property": "plasma frequency and Fermi velocity", "method": {"name": "r²SCAN", "program": "The DFT code and BoltzTraP2 26.3.1", "known_error": "In our tests on 28 metals, its plasma frequencies missed the measured ones by 13% in the median and were mostly too high, most of all in the magnets Fe and FeSn, at 1.7 and 2.6 times the measured."}, "notes": ["BoltzTraP2 interpolated the bands from 1820 irreducible k-points. The sums over the Fermi surface are at 300 K, without spin–orbit coupling. The plasma frequency is Drude's, unscreened. All electrons are taken to have one mean free path λ, which isn't calculated. Correlations that make electrons heavier are left out.", "These are the figures of the magnetic order that is given, and can change much with that order."], "caution": "The crystal's structure or ground state is in some doubt; see the notes after the results.", "structure": {"cell": {"a": 4.116, "b": 7.008, "c": 12.352}, "sites": [["Ti", "4g", 0, 0.243, 0], ["Ti", "8l", 0, 0.2535, 0.3321], ["Rh", "2b", 0, 0.5, 0.5], ["Rh", "4i", 0, 0, 0.1687], ["Rh", "4j", 0.5, 0, 0.3359], ["Pt", "2c", 0.5, 0.5, 0]], "relaxed_in": "r²SCAN", "starting_structure": "a calculated one from the Alexandria database"}, "values": {"plasma_frequency_eV": 4.51, "rms_fermi_velocity_1e5_m_per_s": 3.6, "resistivity_times_mean_free_path_1e-16_ohm_m2": 10.1, "lowest_plasma_frequency_eV": 3.95, "highest_plasma_frequency_eV": 5.41, "resistivity_times_mean_free_path_along_best_axis_1e-16_ohm_m2": 7.29, "resistivity_times_mean_free_path_along_worst_axis_1e-16_ohm_m2": 13.2}, "ground_state": {"method": "r²SCAN", "program": "dft", "energy_above_hull_meV_per_atom": 30, "magnetic_order": "antiferromagnetic"}, "notes_on_the_results": {"notes": ["The plasma frequency is 5.41 eV along b, 4.02 along a and 3.95 along c, with a root mean square of 4.51. On their own k-mesh, these sums have 0.89 states per eV and atom at the Fermi level.", "The resistivity times λ is 7.29 × 10⁻¹⁶ Ω m² along b, 12.1 along a and 13.2 along c, with a harmonic mean of 10.1.", "The remaining notes are on the crystal's structure and ground state.", "DFT often gives a metal weak moments that the real one lacks, so this one's may not be real."]}, "run_times": {"this_property": ["r²SCAN single point with band energies, 23 runs (24 atoms, 240 k-points, spin-polarised): from 58 s to 4.0 min (both of those: bands at 141 k-points) on 16 vCPUs, summing to 49 min.", "BoltzTraP2, band interpolation and Boltzmann transport, 5 runs (24 atoms): from 8 s (36 bands, 48 irreducible k-points) to 30 s (42 bands, 1,820 irreducible k-points) on 4 vCPUs (AMD EPYC), summing to 73 s.", "Together these used 13 vCPU-hours."]}}